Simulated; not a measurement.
{"formula": "ScTaV2O6", "space_group": "R3", "property": "surface energy and band edges", "of": {"face": "(1 0 -1 1)", "terminations": ["O, with Sc at 0.46 Å beneath it as cut", "O, with V at 0.33 Å, O at 0.73 Å and Ta at 1.19 Å beneath it as cut"]}, "method": {"name": "r²SCAN+U (U = 1 eV on V) on a slab", "program": "dft"}, "notes": ["The cut breaks 11.5 V–O (2.12 to 2.15 Å), 7.6 Sc–O (2.04 to 2.23 Å) and 3.8 Ta–O (2.08 Å) bonds per nm², for the two new faces together.", "The slab's two sides differ, so its energy and stress are their means, and any pair of numbers is in the order of the terminations.", "With a U, the d or f electrons at a face may have several states, and no other was sought.", "The slab is bare and stoichiometric. A learned potential (PET-OMat) chose its cut.", "The values leave out spin–orbit coupling.", "The remaining notes are on the crystal's structure and ground state.", "In our tests on oxides, the gap in r²SCAN with a U missed measured ones by 0.5 eV on average, and was about as often too wide as too narrow.", "r²SCAN+U can choose the wrong magnetic order, or give one to a crystal that really has none."], "caution": "Some of these results are doubtful; see the notes after them.", "values": {"mean_surface_energy_J_per_m2": null, "ionisation_energy_eV": null, "electron_affinity_eV": null}, "structure": {"cell": {"a": 5.225, "c": 14.32}, "sites": [["Sc", "3a", 0, 0, 0], ["Ta", "3a", 0, 0, 0.4961], ["V", "3a", 0, 0, 0.2979], ["V", "3a", 0, 0, 0.7978], ["O", "9b", 0.0304, 0.6892, 0.5613], ["O", "9b", 0.0417, 0.3651, 0.0658]], "relaxed_in": "r²SCAN+U (U = 1 eV on V)", "starting_structure": "a calculated one from the Alexandria database", "slab": {"atoms": 50, "thickness_A": 21.6, "surface_cell": {"a": 5.22, "b": 5.65, "gamma": 117.6}}}, "ground_state": {"method": "r²SCAN+U", "program": "dft", "energy_above_hull_meV_per_atom": 6, "magnetic_order": "ferrimagnetic"}, "notes_on_the_results": {"notes": ["As cut, the slab has an electric field inside, from a polar cut or from charge that passes between its sides, and it wasn't relaxed. Another termination of this face needn't have one. Such a field tilts a slab's levels, and makes its energy depend on its thickness. So its figures are unreliable, and none is given as a value.", "The remaining notes are on the crystal's structure and ground state.", "The lowest calculated mixture of competing phases rests on the fitted energy of V, with which that metal's compounds are usually off by 0.1 eV for each of its atoms, and seldom by over 0.3. Alloys and other metal-rich compounds of V are left out in r²SCAN+U, and one of them might lower the mixture.", "Its opposed V moments are equal, as in an antiferromagnet, and it counts as ferrimagnetic only because no symmetry relates their sites."], "on_the_method": {"known_error": "None applies, since it gives no value."}}, "run_times": {"this_property": ["The learned potential PET-OMat, first guess at the structure, which DFT may not use (10 atoms): 9 s on 4 vCPUs (Intel Xeon).", "The learned potential PET-OMat, screening and relaxations of candidate slabs, 4 runs (at most 96 atoms): from 69 s (1 face) to 4.2 min (14 faces) on 16 vCPUs, summing to 9.3 min.", "r²SCAN+U single point, 23 runs (spin-polarised): from 26 s (20 atoms, 63 k-points) to 20 min (60 atoms, 88 k-points, cell with vacuum) on 16 vCPUs, summing to 1.8 h.", "r²SCAN+U single point, 4 runs (10 atoms, spin-polarised): from 33 s to 48 s (both of those: 96 k-points) on 4 vCPUs (Intel Xeon), summing to 2.5 min.", "r²SCAN+U single point, 2 runs (100 atoms, 64 k-points, spin-polarised, cell with vacuum): 18 to 25 min each on 32 vCPUs (Intel Xeon).", "r²SCAN+U relaxation in a fixed cell, 6 runs (spin-polarised, cell with vacuum): from 52 s (30 atoms, 49 k-points, 5 steps) to 26 min (100 atoms, 25 k-points, 5 steps) on 16 vCPUs, summing to 43 min.", "r²SCAN+U single point with band energies (50 atoms, 121 k-points, bands at 14 k-points, spin-polarised, cell with vacuum): 2.9 min on 16 vCPUs (Intel Xeon).", "r²SCAN+U single point with band energies (10 atoms, 4×4×4 k-mesh, bands at 1 k-point, spin-polarised): 15 s on 4 vCPUs (Intel Xeon).", "r²SCAN+U single point with band energies (100 atoms, 64 k-points, bands at 20 k-points, spin-polarised, cell with vacuum): 21 min on 32 vCPUs (Intel Xeon).", "HSE06 single point with band energies (10 atoms, 4×4×4 k-mesh, bands at 4 k-points, spin-polarised): 36 s on 16 vCPUs (AMD EPYC).", "HSE06 single point (30 atoms, 16 k-points, spin-polarised, cell with vacuum): 52 min on 16 vCPUs (Intel Xeon).", "HSE06 single point (60 atoms, 9 k-points, spin-polarised, cell with vacuum): 25 min on 16 vCPUs (Intel Xeon).", "Together these used 99 vCPU-hours.", "These runs were for 6 cuts of its faces together."]}}